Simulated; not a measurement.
{"formula": "GaPO4", "space_group": "C222_1", "property": "relaxed structure and formation energy", "method": {"name": "r²SCAN", "program": "dft", "known_error": "On oxides and halides in our tests, it missed measured formation enthalpies by 0.07 eV per atom and volumes by 1% on average. Its competing phases and elements may have used any of our builds. Put on one zero, their energies agreed within 0.13 meV per atom in nine of ten, but about one magnetic run in fifty ended in another state."}, "notes": ["A learned potential took the relaxation's first steps, and DFT finished it. No distortion of lower symmetry was looked for, except any that an order of spins or orbitals brings, so the crystal may be unstable against one.", "The hull is built from a list of measured and predicted phases of these elements, in the same method. Most of those were relaxed by a learned potential and then loosely by DFT, which in a few left the potential's cell as it was.", "A label such as O1 counts that element's sites, in the structure's order.", "The formation energy is relative to α-Ga, black P (measured enthalpies usually start from red P or else from white P, which lies higher) and O₂ molecules.", "A real form can lie above another if it is made at high pressure or temperature. DFT can also misrank two forms, as r²SCAN puts rutile above anatase, and hcp Co above bcc.", "The gap in r²SCAN is typically 20 to 30% too narrow, by our tests."], "structure": {"cell": {"a": 6.963, "b": 6.986, "c": 6.887}, "sites": [["Ga", "4a", 0.1842, 0, 0], ["P", "4b", 0, 0.3198, 0.25], ["O", "8c", 0.0272, 0.1984, 0.0664], ["O", "8c", 0.1773, 0.4463, 0.2827]], "relaxed_in": "r²SCAN", "before_relaxation": {"source": "a measured one from the Crystallography Open Database", "space_group": "C222_1", "cell": {"a": 6.967, "b": 6.967, "c": 6.866}, "sites": [["Ga", "4a", 0.183, 0, 0], ["P", "4b", 0, 0.327, 0.25], ["O", "8c", 0.035, 0.198, 0.068], ["O", "8c", 0.179, 0.456, 0.285]]}}, "values": {"formation_energy_eV_per_atom": -2.305, "energy_above_hull_meV_per_atom": 8, "cohesive_energy_eV_per_atom": 5.24, "band_gap_eV": 5.36, "gap_is_direct": true, "least_direct_gap_eV": 5.36, "density_g_per_cm3": 3.27, "volume_Å3_per_atom": 13.96, "magnetic_order": "none", "dimensions_of_bonding": 3, "is_polar": false, "nearest_neighbours_Å": {"P–O": 1.53, "Ga–O": 1.82}, "neighbours": {"Ga": "4 O at 1.82 Å [GaO₄ tetrahedron, angles 106 to 116°]", "P": "4 O at 1.53 Å", "O1": "1 P at 1.53 Å and 1 Ga at 1.82 Å (P–O–Ga 134°)", "O2": "1 P at 1.53 Å and 1 Ga at 1.82 Å (P–O–Ga 132°)"}, "lowest_mixture_of_other_formulas": [{"formula": "GaP3O9", "space_group": "Cc", "share_of_atoms": 0.542, "formation_energy_eV_per_atom": -2.287, "structure_is_from": "the Materials Project"}, {"formula": "Ga3O3(PO4)", "space_group": "R3m", "share_of_atoms": 0.458, "formation_energy_eV_per_atom": -2.212, "structure_is_from": "the Materials Project"}], "energy_above_that_mixture_meV_per_atom": -52}, "measured": ["Measured at an unlisted temperature: a = 6.967 Å, b = 6.967 Å and c = 6.866 Å (Mooney, Acta Crystallographica 9, 728, 1956; COD 2310639). The relaxed volume is 0.5% larger. In the measured cell, the relaxed fractional coordinates put every atom within 0.07 Å of its measured place.", "Measured on GaPO4 (P3121): band gap 7.1 eV.", "Measured: density 3.26 g/cm³ (orthorhombic (pseudotetragonal), metastable modification, X-ray density).", "Measured on GaPO4 (trigonal, P3121): formation enthalpy -1413 kJ/mol.", "Measured: volume 13.89 Å³/atom (diffraction)."], "notes_on_the_results": {"notes": ["Through its 4 O, Ga shares corners with 4 P. Through its 4 O, P shares corners with 4 Ga.", "The crystal lies 8 meV per atom above another structure of this formula, a measured one (COD 1518035) in space group P3_121. That structure has a formation energy of −2.312 eV per atom and 12.8 Å³ per atom, and is listed with 18 atoms in its primitive cell. On its own mesh of k-points, that structure's gap is 5.4 eV in r²SCAN.", "The relaxed crystal is itself among the listed phases, one from the Materials Project, and the Materials Project or the COD lists a sample in its space group.", "No moments survive from a start with parallel spins.", "The band gap is direct, at Γ."]}, "run_times": {"relaxation_and_ground_state": ["r²SCAN single point, 2 runs (12 atoms): 11 s (216 k-points) and 14 s (72 k-points, spin-polarised) on 4 vCPUs.", "r²SCAN relaxation (12 atoms, 72 k-points, 6 steps): 21 s on 4 vCPUs (Intel Xeon Platinum 8488C).", "r²SCAN single point with band energies, 2 runs (12 atoms, 72 k-points): 5 s (bands at 4 k-points) and 17 s (bands at 79 k-points) on 4 vCPUs (AMD EPYC).", "Together these used 4.5 vCPU-minutes."]}}